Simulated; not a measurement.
{"formula": "Ag2ZnGeS4", "space_group": "I-4", "property": "spin–orbit splittings at the band edges", "method": {"name": "r²SCAN with spin–orbit coupling", "program": "dft", "known_error": "In our tests on 11 semiconductors with no atom heavier than tellurium, r²SCAN's split-off energies were typically 5% under the measured ones (in Carrier and Wei, arXiv:cond-mat/0403409), while its gaps are usually too narrow, and its spin splittings have had only one test against measurement (Sakano et al., arXiv:1205.3005)."}, "notes": ["The bands, and so the gap, were made self-consistent with spin–orbit coupling, with no atom moved.", "The remaining notes are on the crystal's structure and ground state.", "r²SCAN puts Cu's and Ag's filled d levels too high, so such a compound's gap is typically 0.6 to 1.1 eV too narrow, and can close."], "structure": {"cell": {"a": 5.744, "c": 10.411}, "sites": [["Ag", "2a", 0, 0, 0], ["Ag", "2c", 0, 0.5, 0.25], ["Zn", "2b", 0, 0, 0.5], ["Ge", "2d", 0, 0.5, 0.75], ["S", "8g", 0.2101, 0.2598, 0.6275]], "relaxed_in": "r²SCAN", "starting_structure": "a calculated one from the Materials Project"}, "values": {"r²SCAN_gap_without_the_coupling_eV": 1.46, "r²SCAN_gap_with_the_coupling_eV": 1.45, "valence_top_at": "Γ", "conduction_bottom_at": "Γ", "valence_spin_splitting_meV": 4, "valence_spin_splitting_coefficient_α_eV_Å": 0.09, "conduction_spin_splitting_meV": 0, "conduction_spin_splitting_coefficient_α_eV_Å": "under 0.05"}, "measured": ["Measured on Ag2ZnGeS4 (tetragonal, I-42m): band gap 2.5 eV.", "Measured on Ag2ZnGeS4 (phase not stated): band gap 2.5 eV (powder)."], "ground_state": {"method": "r²SCAN", "program": "dft", "energy_above_hull_meV_per_atom": 0, "magnetic_order": "none"}, "notes_on_the_results": {"notes": ["Without the coupling, the valence edge at Γ has three levels within 223 meV. With it, the second pair of levels there lies 215 meV lower than the first, and the third 238 meV lower. The closest fit to one threefold level has a split-off energy of 37 meV. That doesn't count as a value, since unrelated levels can fit so small an energy by chance.", "Without the coupling, the conduction edge isn't a threefold level that lies clear of the other bands, so it gets no split-off energy.", "Spins at the valence edge: the band's two branches lie 3.9 meV apart. The edge lies 0.023 Å⁻¹ from Γ, where time reversal makes them meet, and under 1 meV higher than the band there. Near Γ they part by 2αk, with a linear coefficient α of 0.09 eV Å across [0 0 1] and next to nothing along it. The spins turn the opposite way to k as k goes round the point, in Dresselhaus's pattern. Their component along any one axis makes up at most 50% of their squared length, with each direction of k weighted by its splitting squared.", "Spins at the conduction edge: the band's two branches lie within 1 meV of each other. Near Γ they have no splitting that is linear in k, or one with a coefficient under 0.05 eV Å."]}, "run_times": {"this_property": ["r²SCAN+SOC single point with band energies (8 atoms, 4×4×4 k-mesh, with a search for the band edges): 1.8 min on 16 vCPUs (Intel Xeon)."]}}